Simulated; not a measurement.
{"formula": "Gd", "space_group": "P6_3/mmc", "property": "relaxed structure and ground state", "method": {"name": "LDA", "program": "dft", "in_general": "The crystal is relaxed with density functional theory in a plane-wave PAW code, using LDA, the local density approximation, with spin. DFT starts from a learned potential's guess (PET-MAD or PET-OMat) where that lies near the starting structure, and from the starting structure too where the guess goes far. A few collinear magnetic orders are tried wherever a moment survives, and the relaxation keeps the starting symmetry unless such an order lowers it. All this is at 0 K, for perfectly ordered crystals, without zero-point energy, spin–orbit coupling, a Hubbard U or long-range dispersion forces."}, "structure": {"cell": {"a": 3.478, "c": 5.517}, "sites": [["Gd", "2c", "1/3", "2/3", 0.25]], "relaxed_in": "LDA", "starting_structure": "a measured one from the Crystallography Open Database", "before_relaxation": {"space_group": "P6_3/mmc", "cell": {"a": 3.636, "c": 5.783}, "sites": [["Gd", "2c", "1/3", "2/3", 0.25]]}}, "values": {"volume_Å3_per_atom": 28.91, "density_g_per_cm3": 9.03, "formation_energy_eV_per_atom": 0.0, "band_gap_eV": 0.0, "magnetic_order": "antiferromagnetic", "net_spin_moment_μB_per_formula_unit": 0.0, "largest_atomic_spin_moment_μB": 7.15}, "measured": ["Measured at an unlisted temperature: a = 3.636 Å and c = 5.783 Å (Spedding et al., Acta Crystallographica, 1956; COD 9010991). The relaxed volume is 12.7% smaller."], "notes_on_the_results": {"notes": ["Relaxed Gd: space group P6_3/mmc, 2 atoms in the primitive cell, 28.91 Å³ per atom, 9.03 g/cm³", "Neighbours: Gd has 12 Gd (6 at 3.41 and 6 at 3.48 Å) [anticuboctahedron].", "Formation energy: 0.000 eV per atom, from hcp Gd (space group P6_3/mmc, antiferromagnetic in LDA, unlike the real metal).", "Magnetism: antiferromagnetic, with no net moment. Spins are opposed in all of the Gd–Gd pairs at 3.41 Å and in none at 3.48 Å. The spins form alternating (001) layers, 2.8 Å apart. The moments within atomic spheres, whose radii are about 0.4 of each atom's shortest bond and so grow with it, are Gd ±7.15 μB.", "This is the lowest state found from seven collinear starts. On the structure relaxed from parallel spins, rougher runs with fewer k-points give the states these energies in meV per Gd, by the share of Gd–Gd pairs that are opposed: this order (all at 3.44 Å, none at 3.48 Å and all at 4.90 Å), −31; 2/3 at 3.44 Å, 2/3 at 3.48 Å and none at 4.90 Å, −17.5; 1/3 at 3.44 Å, 2/3 at 3.48 Å and all at 4.90 Å, −15.6; half at 3.44 Å, 2/3 at 3.48 Å and half at 4.90 Å, −12.1; parallel, 0. With each relaxed and with the full k-points, this state lies 32 meV per Gd below parallel spins. The list leaves out further states, from −10.9 up.", "Band gap (LDA): none, so it is a metal. The density of states at the Fermi level, averaged over about 0.1 eV, is 1.29 per eV per atom."]}, "run_times": {"this_calculation": ["LDA single point, 8 runs (spin-polarised): from 4 s (2 atoms, 196 k-points) to 58 s (8 atoms, 288 k-points, light settings) on 4 vCPUs, summing to 3.5 min.", "LDA relaxation, 4 runs (2 atoms, spin-polarised): from 37 s (1,764 k-points, 4 steps) to 2.2 min (4,332 k-points, 3 steps) on 4 vCPUs, summing to 4.8 min.", "LDA single point with band energies (2 atoms, 4,332 k-points, bands at 300 k-points, spin-polarised): 45 s on 4 vCPUs (AMD EPYC).", "Together these used 36 vCPU-minutes."]}}